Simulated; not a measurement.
{"subject": "Segregation of Mo in place of Si to the coincidence interface of Si-terminated CoSi2(111) with β-Si3N4(0001)", "series": ["Guests in place of Si at the coincidence interface of Si-terminated CoSi2(111) with β-Si3N4(0001), in which the guest changes", "Mo in place of Si at the interfaces of CoSi2 (fluorite), in which the other material or the faces that meet changes"], "method": "Plane-wave PAW r²SCAN, at a cutoff of 510 eV, with no spin–orbit coupling, zero-point energy or entropy. The periodic cell has 116 sites and one guest for every 0.49 nm² of the interface, 7.5 Å from its images. Its size is fixed, and its second interface, whose atoms are held, is 15.3 Å away across the CoSi2. The learned potential PET-MAD proposed forms at the interface from 36 starts. r²SCAN relaxed 4 of those forms, mostly the likeliest to be lowest. The perfect crystal, in a cell of 96 sites, was searched likewise. Throughout, the perfect crystal included, the guest replaces one Si atom. It may prefer another sort of site, which isn't compared here. A guest beside a vacancy wasn't tried, and a large one may lie lower there. Nor was it tried on the sites of the Si3N4 or inside that, where it may lie lower. Relaxations ran to 0.015 eV/Å, looser than the program's default, on 6 k-points with a Gaussian smearing of 0.25 eV. Each energy is a single point on 42 k-points, at a smearing of 0.15 eV, with a search for lower electronic states, extrapolated to no smearing. In those the program solves a few k-points and interpolates to the rest, which isn't its default, and the search's trials take a coarser mesh. The other cells' meshes are about as dense. The other methods are such single points on r²SCAN's lowest structures, scaled to their own volume of CoSi2: PBEsol (480 eV, lengths × 0.9993) and RPBE (480 eV, lengths × 1.0144). Neighbours are an element's atoms up to 1.25 times as far as its nearest. A segregation energy is a form's energy less that of the guest's lowest form in the perfect crystal, so a negative one means that the interface binds it. Whether the guest would dissolve or precipitate isn't tested.", "known_errors": "In our tests on 6 cases at interfaces, twice the area moved the lowest segregation energy by 0.04 eV on average (8% of the mean size, and at most 0.11 eV), and the change in the work of separation by 0.07 eV on average (8% of the mean size, and at most 0.18 eV). Harder searches on other potentials found a form over 0.05 eV lower, in the bulk or at the interface, in none of 20 random cases, and on the faces in 4 of 20. None of those tests had a compound wire or SiO2. ", "lab_check": "Too few measurements could be compared to pass or fail our segregation energies at interfaces. Against the only one, a loosely measured enthalpy at Al's interface with Al₂O₃, r²SCAN bound the guest too weakly, by 57% of the measured size.", "clean_interface": {"method": "r²SCAN", "surface_cells_of_wire_and_partner": [4, 1], "angle_between_their_shortest_lattice_vectors_deg": 0.0, "wire_strain_percent": 0, "partner_principal_strains_percent": [-1.2, -1.2], "wire_thickness_A": 15.3, "partner_thickness_A": 11.9, "wire_atoms_in_a_full_layer": 12, "wire_atoms_added_at_the_interface": 0, "wires_outer_layers": [{"atoms": 12, "spacing_from_the_partners_first_layer_A": 2.38}], "pairs_across_the_interface": {"Co-N": {"shortest_A": 2.93}, "Co-Si": {"shortest_A": 2.3, "within_2.84_A": {"pairs_per_nm2": 6.1, "mean_A": 2.3}}, "Si-N": {"shortest_A": 1.77, "within_2.18_A": {"pairs_per_nm2": 8.2, "mean_A": 1.8}}, "Si-Si": {"shortest_A": 2.6, "within_2.66_A": {"pairs_per_nm2": 6.1, "mean_A": 2.6}}}, "a_layer_of_the_wire": "It has 3 planes, over which its values are means. The outermost plane is 1.64 Å from the partner's first layer.", "work_of_separation_J_m2": 3.08, "work_of_parting_one_layer_within_the_wire_J_m2": 3.13, "found_by": "learned potentials' searches over translations and the number of the wire's formula units, with the lowest forms relaxed in r²SCAN. The orientation and termination were chosen, and the interface was kept sharp."}, "doubts": ["Some of these results are doubtful; see the notes after them."], "in_the_perfect_crystal": [{"form": "in place of Si", "r²SCAN": {"site_without_the_guest": {"neighbours": "4 Co at a mean 2.30 Å and 6 Si at a mean 2.66 Å", "Voronoi_volume_A3": 13.5}, "guest_to_neighbours_A": {"Co": [2.32, 2.32, 2.32, 2.32], "Si": [2.69, 2.69, 2.69, 2.69, 2.69, 2.69]}, "guest_Voronoi_volume_A3": 13.9, "largest_move_of_the_host_A": 0.04, "guest_Bader_charge_e": 0.8}}], "at_the_interface": [{"form": "in place of Si, 2.2 Å from the plane (the roomiest site)", "such_places_per_nm2": 2.04, "r²SCAN": {"site_without_the_guest": {"neighbours": "4 Co at a mean 2.31 Å and 6 Si at a mean 2.66 Å", "Voronoi_volume_A3": 13.6}, "guest_to_neighbours_A": {"Co": [2.31, 2.31, 2.31, 2.36], "Si": [2.69, 2.69, 2.69, 2.7, 2.71, 2.71]}, "guest_Voronoi_volume_A3": 14.0, "largest_move_of_the_host_A": 0.06, "guest_Bader_charge_e": 0.79, "segregation_energy_eV": -0.15}}, {"form": "in place of Si, 2.3 Å from the plane", "such_places_per_nm2": 6.13, "r²SCAN": {"site_without_the_guest": {"neighbours": "4 Co at a mean 2.31 Å and 6 Si at a mean 2.65 Å", "Voronoi_volume_A3": 13.2}, "guest_to_neighbours_A": {"Co": [2.27, 2.32, 2.35, 2.61], "Si": [2.47, 2.64, 2.68, 2.7, 2.78, 2.8]}, "guest_Voronoi_volume_A3": 14.0, "largest_move_of_the_host_A": 0.28, "guest_Bader_charge_e": 0.71, "segregation_energy_eV": 0.02}}, {"form": "in place of Si, 0.7 Å from the plane", "such_places_per_nm2": 6.13, "r²SCAN": {"site_without_the_guest": {"neighbours": "1 N at a mean 1.77 Å and 3 Co at a mean 2.32 Å", "Voronoi_volume_A3": 13.2}, "guest_to_neighbours_A": {"N": [1.94], "Co": [2.29, 2.32, 2.34], "Si": [2.59, 2.74, 2.83, 2.84, 2.85, 3.19]}, "guest_Voronoi_volume_A3": 14.1, "largest_move_of_the_host_A": 0.17, "guest_Bader_charge_e": 1.04, "segregation_energy_eV": 0.49}}, {"form": "off its site, 3.0 Å from the plane, with one Si site (the tightest) left empty 1.9 Å away", "such_places_per_nm2": 2.04, "r²SCAN": {"site_without_the_guest": {"neighbours": "1 N at a mean 1.86 Å, 3 Co at a mean 2.24 Å and 6 Si at a mean 2.55 Å", "Voronoi_volume_A3": 11.5}, "guest_off_that_site_A": 1.93, "guest_to_neighbours_A": {"Si": [2.41, 2.41, 2.41, 2.45, 2.45, 2.45, 2.5], "Co": [2.68, 2.68, 2.68, 2.7, 2.71, 2.71]}, "guest_Voronoi_volume_A3": 11.7, "largest_move_of_the_host_A": 0.19, "guest_Bader_charge_e": 0.3, "segregation_energy_eV": 0.97}}], "lowest_form": {"segregation_energy_eV": {"r²SCAN": -0.15, "PBEsol": -0.11, "RPBE": -0.1}, "agreement": "The methods agree on the sign. In r²SCAN, PBEsol and RPBE the interface binds the guest. They span 0.05 eV, or 33% of the largest."}, "cohesion": {"method": "The cell is parted between its two materials by 13 Å of vacuum, with a dipole correction, and relaxed. The change in the work of separation is the guest's energy on the faces less that in its lowest form at the interface (Rice and Wang's measure), so a positive one strengthens it and a negative one embrittles it. This is ideal brittle parting, with no plasticity, and it matters only as far as the guest gathers there. r²SCAN relaxed 3 of the potential's forms on the faces. The two materials stay joined at the cell's second interface.", "lab_check": "This sort missed its lab check, of the sign of a guest's effect on adhesion. With the guest in the lowest form that counted on either face, r²SCAN (in some cases r²SCAN+rVV10) had the right sign in 12 of 13 cases where it lowers a measured adhesion, and in 6 of 11 where it raises one (3 of 11 before we found values on oxides' faces unsound, and stopped counting them). With the guest kept on the wire's face those were 9 of 13 and 9 of 11. Most of the measurements are loose, and a bare face can be far more reactive than a real one.", "doubts": ["Some of these results are doubtful; see the notes after them."], "with_the_guest_on_the_face_of_the_wire": {"form": "in place of Si, 2.9 Å beneath the outermost plane of the face of CoSi2", "r²SCAN": {"site_without_the_guest": {"neighbours": "4 Co at a mean 2.30 Å and 6 Si at a mean 2.66 Å", "Voronoi_volume_A3": 13.5}, "guest_to_neighbours_A": {"Co": [2.31, 2.32, 2.32, 2.32], "Si": [2.67, 2.68, 2.68, 2.72, 2.72, 2.73]}, "guest_Voronoi_volume_A3": 14.0, "largest_move_of_the_host_A": 0.08, "guest_Bader_charge_e": 0.81, "change_in_work_function_eV": -0.01, "segregation_energy_eV": -0.41}, "change_in_work_of_separation_eV_per_guest": {"r²SCAN": -0.26, "PBEsol": -0.28, "RPBE": -0.25}, "at_this_coverage": {"r²SCAN": {"J_m2": -0.09, "percent_of_the_clean_work": -2.8}}, "agreement": "The methods agree on the sign. In r²SCAN, PBEsol and RPBE it lowers the work of this parting, which may not be the easiest. They span 0.03 eV, or 11% of the largest."}, "with_the_guest_on_the_face_of_the_other_material": "No form there counted, so there's no value, though that parting may be the easier one.", "notes_on_the_results": {"doubts": ["So its faces are metastable, and the value of a guest that disturbs them is unsure by up to about 0.8 eV."]}}, "structure": {"about": "The lowest form at the interface, relaxed in r²SCAN, in Å, from the guest outwards. The interface is normal to z.", "cell": [[7.517, 0.0, 0.0], [-3.759, 6.51, 0.0], [3.759, -2.17, 27.273]], "atoms": "Mo 0.00 0.00 0.00; Co 1.74 -1.31 0.78; Co 0.26 2.16 0.78; Co -2.00 -0.86 0.78; Co 0.00 0.00 -2.36; Si 1.84 -1.14 -1.60; Si 0.06 2.17 -1.60; Si -1.91 -1.03 -1.60; Si 2.02 0.94 1.53; Si -0.20 -2.22 1.53; Si -1.83 1.28 1.53; Si 3.60 -0.02 -0.10; Si -1.78 3.13 -0.10; Si -1.82 -3.11 -0.10; Si 1.86 1.11 -3.17; Si 0.03 -2.17 -3.17; Si -1.89 1.06 -3.17; N -0.93 -2.19 3.15; N -1.43 1.90 3.15; N 2.36 0.29 3.15; Si 2.12 -1.40 3.04; Si -2.28 -1.14 3.04; Si 0.15 2.54 3.04; Co -3.76 2.17 0.57; Co -1.85 3.21 -2.37; Co -3.81 -0.01 -2.37; Si 3.76 -2.17 1.19; Si -3.76 2.17 -1.68; Si 0.00 0.00 -4.67; N -2.36 -0.24 4.54; N 1.39 -1.92 4.54; N 0.97 2.17 4.54; Si -0.16 -2.65 4.59; Si 2.37 1.19 4.59; Si -2.22 1.46 4.59; N 3.76 -2.17 3.07; Si 3.76 -2.17 -3.15; Co 1.88 1.09 -5.46; Co 0.00 -2.18 -5.46; Co -1.89 1.09 -5.46; Si -1.88 3.25 -4.68; Si -3.77 0.01 -4.68; N -3.76 2.17 4.60; N -0.98 -2.15 6.03; N -1.38 1.93 6.03; N 2.36 0.23 6.03; Si -2.38 -1.15 6.01; Si 2.19 -1.48 6.01; Si 0.19 2.64 6.01; Si 1.88 -1.09 -6.21; Si 0.00 2.17 -6.21; Si -1.89 -1.08 -6.21; Co -5.62 3.31 -2.37; Co 3.76 -2.17 -5.43; N 3.76 -2.17 6.00; Si -3.76 2.17 -6.23; N -2.36 -0.22 7.47; N 1.37 -1.93 7.47; N 0.99 2.16 7.47; Si -0.20 -2.64 7.49; Si -2.18 1.50 7.49; Si 2.39 1.15 7.49; Si -5.63 3.26 -4.68; Si -0.03 -2.17 -7.74; Si -1.86 1.11 -7.75; Si 1.90 1.06 -7.74; N -3.76 2.17 7.50; Co 1.86 -1.13 -8.52; Co -1.91 -1.05 -8.52; Co 0.05 2.18 -8.52; Si 3.76 -2.17 -7.74; Si 0.00 0.00 -9.20; N -0.99 -2.15 8.95; N -1.37 1.94 8.95; N 2.36 0.22 8.95; Si 2.19 -1.49 8.93; Co -3.76 2.17 -8.53; N 3.76 -2.17 8.92; Si -1.87 3.20 -9.29; Si -3.81 0.02 -9.29; Si 5.13 -1.14 8.93; Si 3.96 -3.87 8.93; N -2.36 -0.22 10.39; N 1.38 -1.92 10.39; N 0.98 2.16 10.39; Si -0.19 -2.64 10.41; Si -2.19 1.48 10.41; Si 2.38 1.16 10.41; Si -1.97 -0.94 -10.77; Si 1.80 -1.23 -10.77; Si 0.17 2.18 -10.77; N -3.76 2.17 10.42; Si -5.60 3.29 -9.29; Co 0.00 0.00 -11.45; Si -3.76 2.17 -10.87; N -0.97 -2.17 11.87; N 2.37 0.25 11.87; N -1.40 1.93 11.87; Si 2.22 -1.46 11.83; Co -1.76 3.02 -11.62; Co -4.02 0.02 -11.62; Si 0.20 -2.17 -12.38; Si -1.98 0.92 -12.38; Si 1.78 1.26 -12.38; N 3.76 -2.17 11.83; Si 3.76 -2.17 -12.02; Si 5.15 -1.18 11.83; Si 3.92 -3.86 11.83; Co -5.49 3.48 -11.62; N -2.34 -0.29 13.27; N 1.42 -1.88 13.27; N 0.92 2.18 13.27; Si -0.16 -2.53 13.39; Si -2.11 1.41 13.39; Si 2.27 1.13 13.39; N -3.76 2.17 13.38"}, "notes_on_the_results": {"doubts": ["This cell is only 7.5 Å wide, so its energies depend on the coverage. "]}, "run_times": ["relaxations with the learned potential PET-MAD, which propose the guest's sites, 3 runs (96 to 116 atoms): 63 to 118 s each on 16 vCPUs (AMD EPYC, Intel Xeon).", "r²SCAN relaxation, 13 runs (96 to 116 atoms): 70 to 215 s each on 8 vCPUs (AMD EPYC, AMD EPYC 9755).", "r²SCAN single point, with a search for lower electronic states, in the DFT code, 7 runs (96 to 116 atoms): 477 to 1,115 s each on 8 vCPUs (AMD EPYC, Intel Xeon).", "PBEsol stresses of the perfect crystal, for its lattice, in the DFT code (3 atoms): 6 s on 16 vCPUs (AMD EPYC).", "PBEsol single point, with a search for lower electronic states, in the DFT code, 4 runs (96 to 116 atoms): 265 to 503 s each on 8 vCPUs (AMD EPYC, Intel Xeon).", "RPBE stresses of the perfect crystal, for its lattice, in the DFT code (3 atoms): 6 s on 16 vCPUs (AMD EPYC).", "RPBE single point, with a search for lower electronic states, in the DFT code, 4 runs (96 to 116 atoms): 225 to 654 s each on 8 vCPUs (AMD EPYC, Intel Xeon).", "r²SCAN single point, with a search for lower electronic states, in the DFT code (116 atoms): 40 s on one H200.", "r²SCAN single point, with a search for lower electronic states, in the DFT code, 2 runs (116 atoms): 442 to 695 s each on 16 vCPUs (AMD EPYC, AMD EPYC 9755).", "PBEsol single point, with a search for lower electronic states, in the DFT code, 2 runs (116 atoms): 367 to 409 s each on 16 vCPUs (Intel Xeon, Intel Xeon 6975P-C).", "PBEsol single point, with a search for lower electronic states, in the DFT code (116 atoms): 23 s on one H200.", "RPBE single point, with a search for lower electronic states, in the DFT code, 2 runs (116 atoms): 235 to 241 s each on 16 vCPUs (AMD EPYC).", "RPBE single point, with a search for lower electronic states, in the DFT code (116 atoms): 22 s on one H200."]}